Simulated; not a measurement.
{"formula": "Bi4Ge3O12", "space_group": "I-43d", "property": "the electronic and static permittivities, Born charges and optical vibrations at Γ", "method": {"name": "the dielectric response, starting from the crystal as relaxed in HSE06", "program": "our DFT code", "run_in": "HSE06", "as_run": ["Our DFT code calculated the response to a field and the vibrations at Γ by perturbation theory in HSE06, for the relaxed crystal. The force constants come from a coarser k-mesh than usual, and are corrected by the change that r²SCAN shows between the two."], "by_quantity": ["birefringence: HSE06, of the electrons alone, at long wavelengths; in size", "refractive index: HSE06, of the electrons alone, at long wavelengths"], "in_general": "Perturbation theory gives the electronic permittivity and, except in most magnets, the Born charges. Where it can't take the ground state's functional, another stands in. Harmonic vibrations give the ions' part. Against measurements, r²SCAN's electronic permittivity was typically 5% off (HSE06's 2%), at worst 31% high or 66% low, and the top frequency 3%. Across 120 crystals, r²SCAN's static permittivity was typically 4% off below 20, and 21% above. Our DFT code gives the electrons' response and force constants. A repeat uses VASP. Our own scripts take slopes where runs give only forces or Berry phases, impose symmetry and sum rules, find the modes, and apply Gonze and Lee's formulas."}, "notes": ["Our DFT code calculated the response to a field and the vibrations at Γ by perturbation theory in HSE06, for the relaxed crystal. The force constants come from a coarser k-mesh than usual, and are corrected by the change that r²SCAN shows between the two."], "values": {"electronic_permittivity": 3.87, "static_permittivity": 14.1, "refractive_index": 1.966, "birefringence": 0, "lowest_optical_vibration_at_Γ_in_cm⁻¹": 50, "highest_vibration_at_Γ_without_the_longitudinal_shift_in_cm⁻¹": 830, "highest_vibration_at_Γ_with_the_longitudinal_shift_in_cm⁻¹": 830}, "structure": {"cell": {"a": 10.606}, "sites": [["Bi", "16c", 0.0899, 0.0899, 0.0899], ["Ge", "12a", 0.375, 0, 0.25], ["O", "48e", 0.0382, 0.1225, 0.6811]], "relaxed_in": "HSE06", "starting_structure": "a measured one from the Crystallography Open Database"}, "notes_on_the_results": {"notes": ["Electronic permittivity ε∞, with the ions held: 3.87. Well below the gap and above the vibrations, the mean gives a refractive index of 1.966.", "Born charges in e, as means over directions: Bi +4.17 (principal values +3.42, +4.55 and +4.55), Ge +3.73, O −2.32 (principal values −3.53, −2.33 and −1.11).", "Static permittivity, with the ions free and the cell held: 14.1. Of the 10.2 that the ions add to the mean, 4.38 comes from the vibration at 145 cm⁻¹ (kinetic energy 41% O, 32% Ge and 26% Bi), 1.73 from that at 366 cm⁻¹ (72% O and 27% Ge) and 1.23 from that at 189 cm⁻¹ (74% O and 23% Ge). The lowest vibration that adds 0.1 or more is at 62 cm⁻¹ (83% Bi), and adds 1.13. The polar vibrations' mean frequency, weighted by what each adds and taken over inverse squares, is 135 cm⁻¹.", "Optical vibrations at Γ, without the longitudinal shift, run from 50 to 830 cm⁻¹, and number 111. The lowest one's kinetic energy is 79% Bi and 15% O, and the highest one's 99% O. With the field that a long polar wave brings, the polar vibrations reach 829 cm⁻¹ at most, so the highest frequency is still the 830 of one that isn't polar."]}, "run_times": {"this_calculation": ["Our DFT code, HSE06 DFPT Γ-point phonons with their ground state (38 atoms, 2×2×2 k-mesh): 16 min on 32 vCPUs (AMD EPYC).", "Our DFT code, r²SCAN DFPT Γ-point phonons with their ground state, 2 runs (38 atoms): 5.4 min (3×3×3 k-mesh) and 5.4 min (2×2×2 k-mesh) on 16 vCPUs (AMD EPYC).", "Our DFT code, HSE06 single point (38 atoms, 2×2×2 k-mesh): 1.9 min on 16 vCPUs (AMD EPYC).", "Our DFT code, HSE06 DFPT permittivity and Born charges with their ground state (38 atoms, 2×2×2 k-mesh): 2.2 min on 32 vCPUs (AMD EPYC).", "Together these used 13 vCPU-hours."]}}